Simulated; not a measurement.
{"fragment": "CCCO", "formula": "C3O", "face": "Rh(100)", "about": "Part of a network of reactions for the thermal atomic layer deposition of Rh on itself. The slab was cut from the crystal at rev-vdW-DF2's lattice (a = 3.811 Å), and is 7.6 Å thick, with its lowest 60% of atoms held. In rev-vdW-DF2 its surface energy is 14% above that of the lowest face that was tried, (111). In rev-vdW-DF2's tests of this slab with Cl, CO and an adatom, a finer k-mesh than the energies' moved an energy of adsorption by up to 0.01 eV (0.6%), a wider cell (where the site was the same) by 0.007 eV (0.4%), and more held layers by 0.02 eV (1.1%), where the percentages are of those energies' mean size.", "method": "Plane-wave PAW DFT. rev-vdW-DF2 made the structures and vibrations, from starts that learned potentials proposed, and r²SCAN+rVV10, optB88-vdW and RPBE are single points on those structures. optB88-vdW is close kin to rev-vdW-DF2, so their agreement shows little, and RPBE has no dispersion, so it binds large fragments too weakly. A star marks what is adsorbed. Each fragment is alone in its cell on a clean face, where a film that grows is crowded and rough. Energies are electronic, with no zero-point energy unless they say so. The slab is Rh80, with its lowest 48 atoms held, in a cell of 1.16 nm² by 25 Å, with a dipole correction. Its k-mesh is 2×2 shifted for structures and 3×3 for energies, which are extrapolated from a Gaussian smearing of 0.2 eV. Each energy had a search for lower electronic states. rev-vdW-DF2's also tested for a magnet, and the other methods have spin only where it found one. Free molecules and solids were relaxed in rev-vdW-DF2 too, in cells and meshes of their own, and each method has one cutoff for them and the slab. Atoms count as bonded within 1.22 times the sum of their covalent radii plus 0.1 Å, and hollows of different stacking aren't told apart. Wavenumbers are with the slab held still, so by the reduced mass the stretch of a bond to one of its atoms is too low, by up to about half where that atom is much the lighter.", "search": "The learned potential PET-MAD relaxed 112 starts, which were made by docking it at random sites. It then tried 64 changes to the lowest. Another learned potential relaxed 144 more starts. DFT relaxed 2 of the proposed structures.", "known_errors": ["Against 9 binding energies of H, O and small molecules on Ru, Rh and Ir, derived from measurements, the mean absolute error was 0.33 eV (29% of the mean size) in rev-vdW-DF2, 0.49 (43%) in r²SCAN+rVV10, 0.33 (29%) in optB88-vdW and 0.29 (25%) in RPBE. In rev-vdW-DF2, all of them were too strong. RPBE's error is mostly that of NH₃ and two alkanes, which it binds too weakly or not at all. In rev-vdW-DF2, 7 differences between them of over 0.2 eV (0.61 on average) were 25% off, and 100% had the right sign. So rev-vdW-DF2 missed our pass mark (0.2 eV and 25%, with differences under 50% off and 85% right in sign). Trends between faces are barely tested. No measured case had a halogen, a precursor or a large ligand, or was on Mo or a compound.", "No measured case had B, Si, P, a bare cluster or a C–C scission, and the error in an energy of formation grows with each atom.", "A random 75 early fragments were searched again, about three times as hard and from another seed. In rev-vdW-DF2 that found a state over 0.1 eV lower (3% of a mean formation energy) in 6 of them, by at most 0.8 eV. The larger ones among them had had about 50 to 65 starts on PET-MAD, where later ones have 112."], "formation_energy_eV": {"reaction": "3 CH4(g) + H2O(g) → CCCO* + 7 H2(g)", "rev-vdW-DF2": 4.16, "r²SCAN+rVV10": 4.53, "optB88-vdW": 4.18, "RPBE": 5.19, "range": "1.03 eV, 23% of their mean size (0.37 eV without RPBE)", "signs": "agree"}, "in_rev-vdW-DF2": {"bonded": "C to 4 Rh; C to 2 Rh; C to 1 Rh", "bonds_to_the_slab_Å": {"C1–Rh(s)": [1.96, 1.97, 2.4, 2.49], "C2–Rh(s)": [2.05, 2.16], "C3–Rh(s)": [2.04]}, "own_bonds_Å": {"C1–C2": 1.38, "C2–C3": 1.43, "C3–O4": 1.19}, "bader_charge_e": -0.56, "bader_charges_e": {"C1": -0.26, "C2": -0.21, "C3": 0.95, "O4": -1.04}, "work_function_eV": {"clean": 5.37, "with_it": 5.64}, "d_band_centre_of_the_bonded_atoms_when_clean_eV": -1.69, "largest_move_of_a_slab_atom_Å": 0.23, "wavenumbers_cm-1": "68 130 197 324 376 388 433 514 546 825 1332 1843", "poses_and_their_eV_above_it_on_the_structures_mesh": [["C to 4 Rh; C to 2 Rh; C to 1 Rh", 0.0], ["C to 4 Rh; C to 2 Rh", 0.17]], "structure_Å": "C1 0.00 0.00 1.07; C2 -1.27 0.04 1.61; C3 -2.15 -0.96 2.12; O4 -2.79 -1.33 3.05; Rh(s) 1.03 1.34 0.09; Rh(s) 1.00 -1.40 0.10; Rh(s) -1.73 1.36 0.11; Rh(s) -1.79 -1.49 0.18"}, "run_times": ["a search for a fragment's poses with the learned potential PET-MAD (84 atoms): 680 s on 16 vCPUs (AMD EPYC).", "relaxations with a learned potential, and not DFT (84 atoms): 21 s on one shared H100.", "rev-vdW-DF2 relaxation of a slab, 3 runs (80 to 84 atoms): 67 to 196 s each on 16 vCPUs (AMD EPYC, Intel Xeon).", "rev-vdW-DF2 single point on a slab, with a search for lower electronic states, 3 runs (80 to 84 atoms): 36 to 509 s each on 16 vCPUs (AMD EPYC).", "r²SCAN+rVV10 single point on a slab, with a search for lower electronic states, 2 runs (80 to 84 atoms): 157 to 539 s each on 16 vCPUs (AMD EPYC, Intel Xeon).", "optB88-vdW single point on a slab, with a search for lower electronic states, 2 runs (80 to 84 atoms): 96 to 129 s each on 16 vCPUs (Intel Xeon).", "RPBE single point on a slab, with a search for lower electronic states, 2 runs (80 to 84 atoms): 75 to 153 s each on 16 vCPUs (Intel Xeon).", "rev-vdW-DF2 force constants of an adsorbate by finite differences in the DFT code (84 atoms): 1,011 s on 16 vCPUs (Intel Xeon)."]}